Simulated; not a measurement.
{"formula": "Ba6Ru2ON6", "space_group": "R-3", "property": "magnetic moments under pressure", "method": {"name": "r²SCAN, from cells of slightly less and more volume with the shape and atoms relaxed, at 0 K", "program": "dft", "known_error": "In our tests of r²SCAN on three strongly magnetic metals, the net moment's fall with pressure was within 12% of the measured one in two of them, but three times too small in YFe₂, and in 29 crystals whose d ln m/d ln V was 1 or more, another meta-GGA found no magnetic order in half, and typically differed by a factor of two in the rest."}, "notes": ["The remaining notes are on the crystal's structure and ground state.", "r²SCAN can give a metal moments that are too large, or that the real one lacks, and can choose the wrong order."], "caution": "The crystal's structure or ground state is in some doubt; see the notes after the results.", "values": {"log_moment_slope_with_log_volume": 0.32, "hydrostatic_bulk_modulus_GPa": 57.5}, "structure": {"cell": {"a": 8.046, "c": 17.295}, "sites": [["Ba", "18f", 0.016, 0.4289, 0.7478], ["Ru", "6c", 0, 0, 0.2492], ["O", "3a", 0, 0, 0], ["N", "18f", 0.0088, 0.2301, 0.2478]], "relaxed_in": "r²SCAN", "starting_structure": "a calculated one, made by putting other elements into a structure from the Materials Project or the Crystallography Open Database and relaxing it with the learned potential PET-OMat"}, "ground_state": {"method": "r²SCAN", "program": "dft", "energy_above_hull_meV_per_atom": 0, "magnetic_order": "antiferromagnetic"}, "notes_on_the_results": {"notes": ["With 2% less and more volume (steps of 0.02 in ln V), and the shape and atoms relaxed, in the same magnetic order, the pressure changes by +1.20 and −1.10 GPa, which is a bulk modulus of 57.5 GPa. Each 1% of volume changes a by 0.26% and c by 0.48%.", "The integral of the spin density's size, which is 0.26 μB per atom, changes by −0.65% when squeezed and by +0.63% when stretched, so d ln m/d ln V is 0.32.", "The remaining notes are on the crystal's structure and ground state.", "The ground state's Fermi level lies about 0.2 eV below a gap of about 0.6 eV, with 2 holes between them for every 30 atoms.", "The ground state leaves out spin–orbit coupling, which is strong on Ru, and can change or remove the moments, and with them the order and any gap."]}, "run_times": {"this_property": ["r²SCAN relaxation in a fixed cell, 5 runs (30 atoms, 196 k-points, spin-polarised): from 54 s (2 steps) to 2.0 min (6 steps) on 16 vCPUs (AMD EPYC), summing to 7.1 min."]}}